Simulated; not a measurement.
{"what": "The least recoil energy that knocks F off a surface, as in sputtering and in the ion step of plasma atomic layer etching", "surface": "Si(110), with one H on each top Si atom, then modified (H replaced by F: 1 in the cell, or 0.8 per nm²)", "kick": "It's given to the F atom, along the outward normal.", "series": "Other records change the material, its ending, the modifier, its coverage, the kicked atoms or the angle.", "method": "Born–Oppenheimer molecular dynamics in plane-wave PAW DFT, with r²SCAN in VASP, a cutoff of 400 eV and no dipole correction. It has a shifted 2×2 mesh, Gaussian smearing of 0.08 eV, whose free energy it follows, and the PAW files F, H and Si.", "search": "The kicked atoms are given one common velocity, and the rest start still, at 0 K. Velocity Verlet moves them on VASP's forces, with no thermostat and a time step that keeps each move under about 0.1 Å. As bonds stretch, the electrons are solved again from spin-polarised starts, and a lower state is taken. A trial near the threshold then goes back to about where that state became the lower. The energy that it still gains is added to the outward motion of the kicked atoms and their ligands. A trial ends once the leading atom has turned back, or has come clear, with whatever it carries, by 2.5 Å more than the covalent radii's sum and at least 4 Å, or by 0.8 Å less once it's over the whole slab and pulled by under 0.2 eV/Å. One that does neither in 1.6 ps or 700 steps, or that nears the slab's next image, counts as not leaving. One that is clear counts as leaving if it has energy to spare. That is its kinetic energy along the normal, less the binding that remains and the numerical drift of the total energy, of which a hot molecule, or one with atoms that weren't kicked, is charged only its rise's share. The binding comes from the slab and the fragment calculated apart, each neutral and as it stands. Kicks are tried until one that takes it off and one that doesn't lie within 6%. That assumes that a stronger kick never does less, which can fail where the atom runs into others or can take them with it. Where that seemed likely, a weaker kick was tried too.", "limits": "This is one site and one direction, and counts only the first flight. What leaves is taken to be neutral, and the electrons stay in their lowest state that was found. Their total spin is free to change, which a real flight may be too quick for, and would then cost more. There are no vibrations, which would spread the threshold, and no spin–orbit coupling, which would lower it for a heavy open-shell atom. It isn't the ion energy at which sputtering begins, since an ion passes on only part of its energy, and that has to be turned outwards.", "check_against_measurements": "Three thresholds in r²SCAN were checked against electron-beam damage. A threshold's largest part is the energy to free an atom, which was checked by 24 elements' cohesive energies, without zero-point or spin–orbit terms. In r²SCAN those are a mean of 0.36 eV (6%) off, and the differences between elements 0.51 eV (25%), of which 94% have the right sign. The three thresholds meet the marks that were set beforehand, but those differences miss theirs, of 20%, so a comparison between elemental solids is rough. Its bonds to other elements weren't checked.", "slab": "FH₂₃Si₆₀, over 125 Å². The slab was cut from the bulk crystal, with 5 atomic layers and an H-capped back. The lowest layer and its H are held. The modified layer is the lowest, in r²SCAN+rVV10 in our DFT code, of those that learned potentials proposed after 4,662 trial structures. A plasma leaves a layer that is less ordered, and often thicker. Its lattice is r²SCAN+rVV10's, from our DFT code. Its free atoms were relaxed in r²SCAN in VASP, to a largest force of 0.03 eV/Å.", "threshold_in_r²SCAN": {"eV": 6.9, "between_eV": [6.65, 7.016], "found": "where the spare energy vanishes, by interpolation", "the_F_leaves_just_above_it_as": "F", "ratio_to_the_frozen_removal_energy": 1.19}, "the_kicked_atoms": {"about": "In r²SCAN, before the kick. Bonds are judged by distance, up to 1.25 times the covalent radii's sum, but none is counted between a compound's cations, and only one for an H on a non-metal. Bader's charges scatter by about 0.1 e between like atoms, and divide a bond between the host's own atoms unreliably.", "kicked_mass_Da": 19.0, "depth_of_the_F_under_the_highest_atom_Å": 0.0, "bonds_to_the_rest_Å": {"F–Si": [1.63]}, "Bader_charges_e": {"the_kicked_F": -0.86, "mean_of_the_atoms_that_hold_it": {"Si": 0.87}}, "the_slab's_gap_on_these_k_points_eV": 2.11}, "frozen_removal_energy": {"about": "The energy to take the kicked atoms far away with every atom frozen, theirs and the slab's, as single points on the r²SCAN structure. The slab and the free atoms are each neutral, and each the lowest that a few starting spins led to. The other methods start from r²SCAN's electronic states, and only rVV10 has long-range dispersion. Nothing relaxes, so it's more than a desorption energy.", "eV": {"r²SCAN": 5.8, "r²SCAN+rVV10": 5.85, "PBEsol": 6.17, "RPBE": 5.57, "HSE06": 5.69}, "the_methods": "agree that it costs energy", "spread_eV": 0.6, "spread_%_of_r²SCAN's": 10.3, "moments_in_r²SCAN_μB": {"free F": 1, "the slab that is left": 1.0}}, "trials_in_r²SCAN": [{"kick_eV": 6.65, "outcome": "F comes clear, but would fall back", "after_fs": 88, "steps_calculated": 63, "highest_rise_Å": 3.33, "kinetic_energy_along_the_normal_eV": 0.33, "binding_that_remains_eV": 0.66, "spare_eV": -0.36, "gained_by_changes_of_spin_state_eV": 0.03, "drift_of_the_total_energy_%_of_the_kick": 0.4}, {"kick_eV": 7.016, "outcome": "F leaves", "after_fs": 73, "steps_calculated": 53, "highest_rise_Å": 3.36, "kinetic_energy_along_the_normal_eV": 0.82, "binding_that_remains_eV": 0.64, "spare_eV": 0.17, "gained_by_changes_of_spin_state_eV": 0.02, "drift_of_the_total_energy_%_of_the_kick": 0.2}, {"kick_eV": 8.423, "outcome": "F leaves", "after_fs": 52, "steps_calculated": 39, "highest_rise_Å": 3.32, "kinetic_energy_along_the_normal_eV": 2.53, "binding_that_remains_eV": 0.63, "spare_eV": 1.89, "gained_by_changes_of_spin_state_eV": 0.04, "drift_of_the_total_energy_%_of_the_kick": 0.1}], "the_slowest_flight_that_left": {"about": "In r²SCAN, after the kick of 7.016 eV. The rise, the kinetic energy and the pull are along the normal, for the centre of mass of the kicked atoms with any ligands that hung on them, less any that have broken away. Their moment is that within the PAW spheres, which hold only part of it.", "columns": ["fs", "rise_Å", "kinetic_energy_eV", "the_cell's_potential_energy_eV", "pull_back_eV_per_Å", "moment_μB"], "rows": [[6.61, 0.54, 5.66, 1.31, 3.54, 0.0], [14.26, 1.06, 3.89, 2.85, 2.96, 0.0], [23.14, 1.57, 2.58, 3.97, 2.29, 0.0], [33.64, 2.05, 1.71, 4.8, 1.35, 0.37], [45.64, 2.51, 1.23, 5.37, 0.76, 0.46], [60.64, 3.0, 0.95, 5.66, 0.43, 0.52]], "hardest_pull_eV_per_Å": 3.54, "at_a_rise_of_Å": 0.54, "as_F_comes_clear": {"angle_from_the_normal_deg": 26, "kinetic_energy_of_its_sideways_motion_eV": 0.2, "kinetic_energy_of_the_slab_eV": 0.31, "largest_move_of_an_atom_of_the_slab_Å": 0.49}}, "least_energy_of_a_particle_that_could_give_the_kick": {"about": "By the kinematics of one elastic head-on collision, from the r²SCAN threshold. They hold only for one direct hit from behind the atom, as by an electron that has crossed a thin foil, and aren't thresholds for a plasma's ions.", "an_ion_eV": {"He": 12.0, "Ne": 6.91, "Ar": 7.9, "Kr": 11.4, "Xe": 15.6}, "an_electron_keV": 56.6}, "tests_of_the_method": {"The frozen removal energy in r²SCAN on a Γ-centred 3×3 mesh": {"eV": 5.8, "difference_eV": 0.0, "difference_%": 0.0}}, "structure": {"about": "In Å, with atoms counted from 0.", "cell": [[11.531, 0.0, 0.0], [0.0, 10.872, 0.0], [0.0, 0.0, 24.2]], "symbols": ["Si", "Si", "Si", "Si", "Si", "Si", "Si", "Si", "Si", "Si", "Si", "Si", "H", "H", "H", "H", "H", "H", "H", "H", "H", "H", "H", "H", "Si", "Si", "Si", "Si", "Si", "Si", "Si", "Si", "Si", "Si", "Si", "Si", "Si", "Si", "Si", "Si", "Si", "Si", "Si", "Si", "Si", "Si", "Si", "Si", "Si", "Si", "Si", "Si", "Si", "Si", "Si", "Si", "Si", "Si", "Si", "Si", "Si", "Si", "Si", "Si", "Si", "Si", "Si", "Si", "Si", "Si", "Si", "Si", "H", "H", "H", "H", "H", "H", "H", "H", "H", "H", "F", "H"], "positions": [[9.609, 4.077, 3.214], [9.609, 9.513, 3.214], [1.922, 4.077, 3.214], [1.922, 9.513, 3.214], [5.766, 4.077, 3.214], [5.766, 9.513, 3.214], [7.687, 0.0, 3.214], [7.687, 5.436, 3.214], [0.0, 0.0, 3.214], [0.0, 5.436, 3.214], [3.844, 0.0, 3.214], [3.844, 5.436, 3.214], [9.609, 3.203, 2.0], [9.609, 8.639, 2.0], [1.922, 3.203, 2.0], [1.922, 8.639, 2.0], [5.766, 3.203, 2.0], [5.766, 8.639, 2.0], [7.687, 0.874, 2.0], [7.687, 6.31, 2.0], [0.0, 0.874, 2.0], [0.0, 6.31, 2.0], [3.844, 0.874, 2.0], [3.844, 6.31, 2.0], [0.0, 6.795, 5.128], [0.0, 1.359, 5.128], [3.844, 6.794, 5.128], [3.844, 1.361, 5.125], [7.689, 6.795, 5.127], [7.688, 1.359, 5.127], [9.609, 2.718, 5.128], [9.609, 8.154, 5.128], [1.922, 2.719, 5.128], [1.922, 8.152, 5.127], [5.767, 2.719, 5.128], [5.766, 8.152, 5.126], [1.922, 9.512, 7.045], [1.922, 4.078, 7.048], [5.768, 9.513, 7.045], [5.768, 4.078, 7.048], [9.611, 9.513, 7.047], [9.611, 4.077, 7.048], [0.001, 5.437, 7.047], [0.001, 0.001, 7.048], [3.844, 5.436, 7.048], [3.845, -0.005, 7.04], [7.689, 5.437, 7.047], [7.69, 0.001, 7.047], [3.846, 1.362, 8.955], [3.846, 6.792, 8.971], [7.689, 1.359, 8.968], [7.691, 6.796, 8.968], [0.002, 1.358, 8.968], [0.001, 6.795, 8.968], [1.927, 8.153, 8.963], [1.922, 2.72, 8.969], [5.765, 8.153, 8.963], [5.769, 2.72, 8.969], [9.611, 8.156, 8.969], [9.611, 2.718, 8.969], [5.768, 4.084, 10.883], [5.774, 9.517, 10.879], [9.611, 4.088, 10.878], [9.611, 9.522, 10.88], [1.923, 4.083, 10.883], [1.917, 9.516, 10.88], [3.846, 10.849, 10.851], [3.845, 5.424, 10.882], [7.692, 10.865, 10.881], [7.688, 5.428, 10.878], [0.0, 10.866, 10.881], [0.004, 5.428, 10.878], [5.773, 3.209, 12.091], [5.766, 8.643, 12.09], [9.611, 3.215, 12.089], [1.919, 3.209, 12.091], [1.925, 8.643, 12.09], [3.846, 6.3, 12.09], [7.691, 6.302, 12.088], [7.691, 11.737, 12.092], [0.001, 11.737, 12.092], [9.611, 8.65, 12.091], [3.847, 11.814, 12.163], [0.001, 6.302, 12.088]], "held_atoms": [0, 1, 2, 3, 4, 5, 6, 7, 8, 9, 10, 11, 12, 13, 14, 15, 16, 17, 18, 19, 20, 21, 22, 23], "kicked_atoms": [82], "direction_of_the_kick": [0, 0, 1], "moves_of_over_0.2_Å_by_the_end_of_the_trial_at_7.016_eV": {"Si 48": [0.0, -0.05, 0.36], "Si 66": [0.0, 0.06, 0.49], "F 82": [0.03, -0.86, 3.36]}}, "run_times": ["r²SCAN relaxation in VASP (84 atoms): 269 s on 32 vCPUs (AMD EPYC).", "single point in VASP (r²SCAN), 7 runs (83 to 84 atoms): 43 to 466 s each on 32 vCPUs (AMD EPYC).", "single points of a free atom or molecule in VASP, in several spin states (r²SCAN) (1 atoms): 45 s on 16 vCPUs (AMD EPYC).", "a leg of a r²SCAN trajectory in VASP, 5 runs (84 atoms): 2,009 to 4,996 s each on 32 vCPUs (AMD EPYC).", "single points in VASP (r²SCAN, r²SCAN+rVV10, PBEsol, RPBE), 2 runs (83 to 84 atoms): 103 to 329 s each on 32 vCPUs (AMD EPYC).", "single points of a free atom or molecule in VASP, in several spin states (r²SCAN, r²SCAN+rVV10, PBEsol, RPBE) (1 atoms): 59 s on 16 vCPUs (AMD EPYC).", "r²SCAN single point in VASP, with Bader's charges by critic2 (84 atoms): 72 s on 32 vCPUs (AMD EPYC).", "single points in VASP (r²SCAN, HSE06), 2 runs (83 to 84 atoms): 684 to 1,769 s each on 32 vCPUs (AMD EPYC).", "single points of a free atom or molecule in VASP, in several spin states (r²SCAN, HSE06) (1 atoms): 47 s on 16 vCPUs (AMD EPYC)."]}